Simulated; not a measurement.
{"formula": "C23H24Cl2CoN5O2P", "space_group": "P1", "property": "relaxed structure and formation energy", "method": {"name": "r²SCAN+rVV10", "program": "dft", "known_error": "On molecular and organic crystals with hydrogen in our tests, none with a Hubbard U, it put 14 formation energies 0.1 eV per atom below their measured enthalpies, and made volumes 5% too small, on average. Its competing phases and elements may have used any of our builds. Put on one zero, their energies agreed within 0.13 meV per atom in nine of ten, but about one magnetic run in fifty ended in another state."}, "notes": ["The hull is built from a list of measured and predicted phases of these elements, in the same method. Most of those were relaxed by a learned potential and then loosely by DFT, which in a few left the potential's cell as it was.", "In our tests the cohesive energies of 22 transition metals missed by 0.4 eV per atom on average, and a compound carries its elements' errors in proportion.", "The formation energy leaves out zero-point energy, which matters with so much hydrogen, and in our tests those of compounds rich in N–H bonds lay 0.06 to 0.19 eV per atom below their measured enthalpies.", "The cohesive energy is relative to free atoms, and not to free molecules.", "An organic compound can lie far above the hull and still keep, since its bonds change only over high barriers.", "The groups are judged by their atoms' distances, and leave out bonds to metals.", "A label such as N1 counts that element's sites, in the structure's order.", "Our list of phases has no other structure of this formula, so none was compared.", "Without a U, the gap in r²SCAN+rVV10 of a compound with moments on an open d shell can be several times too narrow.", "r²SCAN+rVV10 can choose the wrong magnetic order, or give one to a crystal that really has none."], "caution": "Some of these results are doubtful; see the notes after them.", "structure": {"cell": {"a": 7.634, "b": 8.444, "c": 10.607, "alpha": 103.53, "beta": 110.77, "gamma": 102.3}, "sites": [["N", "1a", 0, 0, 0], ["N", "1a", 0.0084, 0.5778, 0.6308], ["N", "1a", 0.3229, 0.5823, 0.7736], ["N", "1a", 0.6337, 0.4152, 0.5289], ["N", "1a", 0.6891, 0.5704, 0.513], ["H", "1a", 0.0113, 0.0767, 0.8268], ["H", "1a", -0.0384, 0.6582, 0.2094], ["H", "1a", 0.0723, 0.1351, 0.2137], ["H", "1a", 0.1043, 0.2664, 0.1092], ["H", "1a", 0.217, 1.019, 0.9236], ["H", "1a", 0.2252, 0.9969, 0.5746], ["H", "1a", 0.2744, 0.1561, 0.166], ["H", "1a", 0.2458, 0.9269, 0.3626], ["H", "1a", 0.2144, 0.4929, 0.3968], ["H", "1a", 0.358, 0.2488, 0.4852], ["H", "1a", 0.4485, 0.8629, 0.7136], ["H", "1a", 0.4741, 0.6421, 0.813], ["H", "1a", 0.4668, 0.2931, 0.7652], ["H", "1a", 0.4459, 0.5061, 0.1687], ["H", "1a", 0.5077, 0.8322, 0.0687], ["H", "1a", 0.517, 1.014, 0.2922], ["H", "1a", 0.5481, 0.7472, 0.4459], ["H", "1a", 0.694, 0.1488, 0.8758], ["H", "1a", 0.6739, 0.3567, 0.2786], ["H", "1a", 0.7922, 0.178, 0.1353], ["H", "1a", 0.8191, 0.9068, 0.0861], ["H", "1a", 0.8602, 0.8641, 0.477], ["H", "1a", 0.9836, 0.8567, 0.8071], ["H", "1a", 0.956, 0.4729, 0.9876], ["Co", "1a", 0.8424, 0.3052, 0.5982], ["C", "1a", 0.0563, 0.9878, 0.8818], ["C", "1a", 0.0772, 0.5919, 0.0542], ["C", "1a", 0.0813, 0.6962, 0.1787], ["C", "1a", 0.1189, 0.1473, 0.1294], ["C", "1a", 0.1637, 0.8783, 0.5895], ["C", "1a", 0.2049, 0.6556, 0.6887], ["C", "1a", 0.2313, 0.6404, 0.015], ["C", "1a", 0.2393, 0.8472, 0.2638], ["C", "1a", 0.2892, 0.8055, 0.6679], ["C", "1a", 0.3878, 0.7946, 0.0993], ["C", "1a", 0.3661, 0.4949, 0.4371], ["C", "1a", 0.3924, 0.8974, 0.2241], ["C", "1a", 0.4406, 0.4091, 0.9597], ["C", "1a", 0.4378, 0.3689, 0.4827], ["C", "1a", 0.5113, 0.3081, 0.8776], ["C", "1a", 0.5006, 0.4284, 0.1048], ["C", "1a", 0.5306, 0.6224, 0.4585], ["C", "1a", 0.6391, 0.2255, 0.9405], ["C", "1a", 0.6275, 0.3448, 0.1667], ["C", "1a", 0.6949, 0.2427, 0.0843], ["C", "1a", 0.8397, 0.8836, -0.0136], ["C", "1a", 0.8918, 0.6544, 0.559], ["C", "1a", 0.9591, 0.8038, 0.5332], ["P", "1a", 0.2465, 0.487, 0.8745], ["O", "1a", 0.0509, 0.3443, 0.7897], ["O", "1a", 0.7249, 0.761, 0.876], ["Cl", "1a", 0.6333, 0.0664, 0.5994], ["Cl", "1a", 0.943, 0.1959, 0.4257]], "relaxed_in": "r²SCAN+rVV10", "before_relaxation": {"source": "a measured one from the Crystallography Open Database", "space_group": "P1", "cell": {"a": 7.881, "b": 8.61, "c": 10.582, "alpha": 101.61, "beta": 110.92, "gamma": 103.56}, "sites": [["N", "1a", 0, 0, 0], ["N", "1a", 0.0303, 0.5837, 0.633], ["N", "1a", 0.3344, 0.5829, 0.7715], ["N", "1a", 0.6619, 0.4205, 0.5279], ["N", "1a", 0.7177, 0.5762, 0.5153], ["H", "1a", 0.0035, 0.0608, 0.8283], ["H", "1a", 0.0064, 0.6674, 0.2039], ["H", "1a", 0.0969, 0.1437, 0.2012], ["H", "1a", 0.1291, 0.2474, 0.0972], ["H", "1a", 0.1705, 0.988, 0.8995], ["H", "1a", 0.2382, 0.9828, 0.5745], ["H", "1a", 0.2639, 0.139, 0.1497], ["H", "1a", 0.2701, 0.9113, 0.341], ["H", "1a", 0.2764, 0.5043, 0.4115], ["H", "1a", 0.3922, 0.2733, 0.4796], ["H", "1a", 0.4405, 0.8567, 0.7039], ["H", "1a", 0.4509, 0.6508, 0.8202], ["H", "1a", 0.4664, 0.2964, 0.7743], ["H", "1a", 0.4814, 0.4993, 0.1616], ["H", "1a", 0.5053, 0.8159, 0.0643], ["H", "1a", 0.5196, 0.9881, 0.2716], ["H", "1a", 0.5665, 0.7341, 0.4472], ["H", "1a", 0.6876, 0.1684, 0.8772], ["H", "1a", 0.6989, 0.3679, 0.2618], ["H", "1a", 0.8029, 0.2063, 0.1231], ["H", "1a", 0.8375, 0.9155, 0.0911], ["H", "1a", 0.8992, 0.8586, 0.4834], ["H", "1a", 0.9531, 0.8635, 0.8068], ["H", "1a", 0.9952, 0.4917, 0.9986], ["Co", "1a", 0.866, 0.3082, 0.5973], ["C", "1a", 0.0346, 0.9762, 0.8735], ["C", "1a", 0.1022, 0.592, 0.0542], ["C", "1a", 0.1088, 0.6962, 0.1762], ["C", "1a", 0.1332, 0.1441, 0.1218], ["C", "1a", 0.1844, 0.8816, 0.5903], ["C", "1a", 0.2214, 0.6594, 0.6881], ["C", "1a", 0.2519, 0.6346, 0.0138], ["C", "1a", 0.2646, 0.8416, 0.2567], ["C", "1a", 0.3044, 0.8077, 0.6667], ["C", "1a", 0.4053, 0.7842, 0.0938], ["C", "1a", 0.4056, 0.5048, 0.445], ["C", "1a", 0.4134, 0.8872, 0.2161], ["C", "1a", 0.4498, 0.4084, 0.9564], ["C", "1a", 0.4723, 0.3775, 0.4839], ["C", "1a", 0.5135, 0.311, 0.8735], ["C", "1a", 0.5216, 0.4314, 0.1035], ["C", "1a", 0.5636, 0.6298, 0.4649], ["C", "1a", 0.6447, 0.235, 0.9341], ["C", "1a", 0.6517, 0.3541, 0.1627], ["C", "1a", 0.7131, 0.2579, 0.0804], ["C", "1a", 0.851, 0.8953, 0.0042], ["C", "1a", 0.9182, 0.6626, 0.562], ["C", "1a", 0.9844, 0.8091, 0.5357], ["P", "1a", 0.2607, 0.4861, 0.8738], ["O", "1a", 0.0685, 0.3475, 0.7907], ["O", "1a", 0.7279, 0.7727, 0.902], ["Cl", "1a", 0.6498, 0.0717, 0.595], ["Cl", "1a", 0.9704, 0.2097, 0.4288]]}}, "values": {"formation_energy_eV_per_atom": -0.174, "energy_above_hull_meV_per_atom": 217, "cohesive_energy_eV_per_atom": 4.9, "band_gap_eV": 1.95, "gap_is_direct": true, "least_direct_gap_eV": 1.95, "density_g_per_cm3": 1.59, "volume_Å3_per_atom": 10.13, "magnetic_order": "ferromagnetic", "kind_of_order_is_decided_in_this_method": false, "net_moment_μB_per_formula_unit": 3.0, "covalent_groups_of_non_metals_per_formula_unit": {"C3H7NO": 1, "C20H17N4OP": 1}, "dimensions_of_bonding": 0, "is_polar": true, "nearest_neighbours_Å": {"N–H": 1.04, "H–C": 1.08, "C–O": 1.24, "N–C": 1.33, "N–N": 1.36, "C–C": 1.38, "P–O": 1.5, "Co–O": 1.98, "Co–Cl": 2.3}, "neighbours": {"N1": "3 C (1 at 1.33 and 2 at 1.45 Å)", "N2": "2 C at 1.34 Å (118° apart) and 1 Co at 2.26 Å", "N3": "1 H at 1.04 Å, 1 C at 1.39 Å and 1 P at 1.67 Å (C–N–P 121°)", "N4": "1 C at 1.33 Å, 1 N at 1.36 Å (C–N–N 106°) and 1 Co at 2.01 Å", "N5": "1 N at 1.36 Å and 2 C at 1.36 and 1.40 Å", "H1, H2, H3, H4, H5, H6, H7, H8, H9, H10, H11, H13, H14, H15, H16, H17, H18, H19, H20, H21, H22, H23 and H24": "1 C at 1.08 to 1.10 Å", "H12": "1 N at 1.04 Å, facing 1 O at 1.75 Å (N–H···O 174°)", "Co": "1 O at 1.98 Å, 2 N at 2.01 and 2.26 Å and 2 Cl at 2.30 Å", "C1 and C4": "3 H at 1.09 to 1.10 Å and 1 N at 1.45 Å", "C2, C3, C5, C8, C9, C10, C11, C12, C15, C16, C18, C19, C20 and C23": "1 H at 1.08 to 1.09 Å and 2 C at 1.38 to 1.40 Å (C–C–C 105 to 121°)", "C6 and C22": "2 N at 1.34 to 1.40 Å and 1 C at 1.38 to 1.40 Å", "C7 and C13": "2 C at 1.39 to 1.40 Å (120° apart) and 1 P at 1.79 Å", "C14 and C17": "1 H at 1.08 Å, 1 N at 1.33 to 1.36 Å and 1 C at 1.38 to 1.40 Å (N–C–C 107 to 111°)", "C21": "1 H at 1.10 Å, 1 O at 1.24 Å and 1 N at 1.33 Å (O–C–N 125°)", "P": "1 O at 1.50 Å, 1 N at 1.67 Å and 2 C at 1.79 Å", "O1": "1 P at 1.50 Å and 1 Co at 1.98 Å (P–O–Co 129°)", "O2": "1 C at 1.24 Å", "Cl1 and Cl2": "1 Co at 2.30 Å"}, "lowest_mixture_of_other_formulas": [{"formula": "C", "share_of_atoms": 0.373}, {"formula": "NH4Cl", "space_group": "P-43m", "share_of_atoms": 0.207, "formation_energy_eV_per_atom": -0.706, "structure_is_from": "the Materials Project"}, {"formula": "(NH4)7(HPO4)2(PO4)", "space_group": "P2_1", "share_of_atoms": 0.149, "formation_energy_eV_per_atom": -1.047, "structure_is_from": "the Materials Project"}, {"formula": "NH3", "space_group": "P2_13", "share_of_atoms": 0.126, "formation_energy_eV_per_atom": -0.365, "structure_is_from": "the Materials Project"}, {"formula": "CH4", "space_group": "I-43m", "share_of_atoms": 0.118, "formation_energy_eV_per_atom": -0.258, "structure_is_from": "the Materials Project"}, {"formula": "Co2P", "space_group": "Fm-3m", "share_of_atoms": 0.026, "formation_energy_eV_per_atom": -0.465, "structure_is_by_analogy": true}], "energy_above_that_mixture_meV_per_atom": 217}, "measured": ["Measured at 100 K: a = 7.881 Å, b = 8.610 Å, c = 10.582 Å, α = 101.61°, β = 110.92° and γ = 103.56° (Chen et al., Polym. Chem., 2017; COD 1545299). The relaxed volume is 5.1% smaller. In the measured cell, the relaxed fractional coordinates put the farthest atom 0.45 Å from its measured place."], "notes_on_the_results": {"notes": ["DFT reaches this structure both by itself and after a learned potential has taken the relaxation's first steps. No distortion of lower symmetry was looked for, except any that an order of spins or orbitals brings, so the crystal may be unstable against one.", "Another state ties with parallel spins, which are shown by convention.", "Its volume ends 5% smaller than in the measured structure from which it began. The calculation leaves out thermal and zero-point expansion.", "The strongest bonds, judged by their lengths, form separate CoC₂₀PON₄H₁₇Cl₂ and C₃H₇ON groups, and the shortest contact between those is H–O at 1.75 Å. Between atoms other than H it is N–O at 2.79 Å.", "The formation energy is relative to N₂ molecules, H₂ molecules, ferromagnetic fcc Co (lower in r²SCAN+rVV10 than its usual form), graphite, black P (measured enthalpies usually start from red P or else from white P, which lies higher), O₂ molecules and Cl₂ molecules.", "The Co₂P in the mixture lies 40 meV per atom below a measured form, which is in space group Pnma (COD 9009202).", "The magnetic order is undecided, since the lowest states are too close to rank with confidence. The spins lie 7.6 Å or more apart and hardly couple, so they would be paramagnetic at all but the lowest temperatures.", "The band gap is direct, at the zone-boundary point k = (0, 0, 0.5). Both edges of the gap belong to the minority spin. Here k is in the reciprocal axes of the conventional cell."]}, "run_times": {"relaxation_and_ground_state": ["The learned potential PET-OMat, first guess at the structure, which DFT may not use (58 atoms): 32 s on 4 vCPUs (Intel Xeon).", "r²SCAN+rVV10 single point, 18 runs: from 8 s (58 atoms, 12 k-points, light settings) to 2.2 min (58 atoms, 80 k-points, spin-polarised) on 16 vCPUs, summing to 9.5 min.", "r²SCAN+rVV10 relaxation, 8 runs (spin-polarised): from 35 s (58 atoms, 18 k-points, 2 steps) to 2.2 min (116 atoms, 40 k-points, 2 steps) on 16 vCPUs (AMD EPYC), summing to 14 min.", "r²SCAN+rVV10 single point with band energies, 2 runs (58 atoms, 80 k-points, spin-polarised): 1.9 min (bands at 16 k-points) and 3.0 min (bands at 94 k-points) on 16 vCPUs (AMD EPYC).", "Together these used 7.6 vCPU-hours."]}}